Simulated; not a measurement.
{"formula": "Ca3Hf2ZrN6", "space_group": "C2/m", "property": "lattice thermal conductivity", "of": {"temperature_K": 300}, "method": {"name": "the phonons' Boltzmann equation with three-phonon, four-phonon and isotope scattering, and wave-like tunnelling between branches, on forces from r²SCAN", "program": "The DFT code, phono3py 4.13 and FourPhonon 1.3, with our own scripts for the force constants", "known_error": "In our test of r²SCAN near 300 K on 44 crystals that are bonded in three dimensions, it lay typically 13% above single crystals' measured values and 50% above polycrystals', and one in ten was off by a factor of 2."}, "notes": ["Hf and Zr are ordered here on sites with like surroundings, over which a real sample may mix them at random. The conductivity is the ordered model's. Scattering by disorder is left out, so the disordered alloy's may be several times lower, above all where it mixes unlike masses.", "The conductivity is a mean over directions, for the perfect lattice as it is at 0 K, whether or not that survives to this temperature.", "The force constants were fitted to the forces in 118 randomly displaced supercells, with Born charges found by perturbation theory with r²SCAN.", "The strongest bonds set the cubic forces' share, which says little of a loosely held atom.", "The carriers' medians are weighted by the heat that each mode carries, and that of the free path needn't be the product of the other two. These medians follow whichever modes still carry the heat, so more scattering can raise them.", "Branches are counted from the lowest at each wavevector.", "The phonons' mesh has 810 wavevectors, and a listed mode's share of the heat is that of all its equivalent wavevectors together. The modes nearest Γ also stand for the longer waves that the mesh misses, so their shares, and those of the lowest frequencies, depend on the mesh.", "Tunnelling between branches is in the conductivity, and is left out of the shares of the heat and of the medians.", "Wavevectors q are in the reciprocal axes of the conventional cell.", "The values leave out spin–orbit coupling."], "structure": {"cell": {"a": 5.697, "b": 9.867, "c": 5.901, "beta": 108.77}, "sites": [["Ca", "2a", 0, 0, 0], ["Ca", "4g", 0, 0.3333, 0], ["Hf", "4h", 0, 0.1667, 0.5], ["Zr", "2d", 0, 0.5, 0.5], ["N", "4i", 0.2357, 0, 0.7136], ["N", "8j", 0.2389, 0.3322, 0.7136]], "relaxed_in": "r²SCAN", "starting_structure": "a calculated one from the Alexandria database"}, "values": {"conductivity_W_per_m_K": 9.5, "conductivity_by_axis_W_per_m_K": {"a": 11, "b": 10, "c": 7.7}, "principal_conductivities_W_per_m_K": [7.1, 10, 11], "isotopically_pure_conductivity_W_per_m_K": 9.6, "conductivity_in_100_nm_grains_W_per_m_K": 6.0, "conductivity_by_axis_within_one_100_nm_grain_W_per_m_K": {"a": 7.4, "b": 7.1, "c": 4.0}, "frequency_below_which_heat_is_carried_in_100_nm_grains_cm-1": {"50%": 129, "90%": 341}, "percent_of_heat_by_the_lowest_three_branches_in_100_nm_grains": 46, "lattice_thermal_diffusivity_mm2_per_s": 3.8, "isochoric_heat_capacity_MJ_per_m3_K": 2.51, "heat_carriers": {"median_free_path_nm": 44, "median_speed_km_per_s": 3.7, "median_lifetime_ps": 11, "percent_of_heat_capacity_that_carries_half_the_heat": 0.71}, "frequency_below_which_heat_is_carried_cm-1": {"50%": 80, "90%": 292}, "percent_of_heat_by_frequency_cm-1": {"0 to 50": 31, "50 to 100": 28, "100 to 150": 11, "150 to 200": 6, "200 to 250": 9, "250 to 300": 5, "300 to 350": 3, "350 to 400": 3, "over 400": 3}, "percent_of_heat_by_branch": {"1": 11, "2": 27, "3": 27, "4": 2, "5": 2, "6": 2, "7 to 36": 29}, "modes_that_carry_the_most_heat": [{"branch": 3, "at": "q = (0, 0, 1/9)", "equivalent_wavevectors": 2, "frequency_cm-1": 47, "speed_km_per_s": 6.9, "lifetime_ps": 78, "percent_of_heat": 4.7}, {"branch": 3, "at": "q = (1/9, 0, 0)", "equivalent_wavevectors": 2, "frequency_cm-1": 50, "speed_km_per_s": 7.1, "lifetime_ps": 64, "percent_of_heat": 4.2}, {"branch": 2, "at": "q = (1/9, 0, −1/9)", "equivalent_wavevectors": 2, "frequency_cm-1": 35, "speed_km_per_s": 4.3, "lifetime_ps": 130, "percent_of_heat": 3.3}, {"branch": 3, "at": "q = (0, 1/5, 0)", "equivalent_wavevectors": 2, "frequency_cm-1": 50, "speed_km_per_s": 7.2, "lifetime_ps": 44, "percent_of_heat": 3.1}, {"branch": 2, "at": "q = (0, 1/5, 1/9)", "equivalent_wavevectors": 4, "frequency_cm-1": 43, "speed_km_per_s": 4.3, "lifetime_ps": 69, "percent_of_heat": 2.9}, {"branch": 3, "at": "q = (1/9, 1/5, −1/9)", "equivalent_wavevectors": 4, "frequency_cm-1": 73, "speed_km_per_s": 6.6, "lifetime_ps": 22, "percent_of_heat": 2.2}, {"branch": 1, "at": "q = (1/9, 0, −1/9)", "equivalent_wavevectors": 2, "frequency_cm-1": 34, "speed_km_per_s": 3.9, "lifetime_ps": 96, "percent_of_heat": 2.0}, {"branch": 3, "at": "q = (1/9, 1/5, 0)", "equivalent_wavevectors": 4, "frequency_cm-1": 69, "speed_km_per_s": 6.8, "lifetime_ps": 17, "percent_of_heat": 1.8}], "heat_capacity_weighted_anharmonic_linewidth_percent_of_frequency": 2.2, "cubic_forces_at_classical_thermal_displacements_percent_of_harmonic": 11, "four_phonon_percent_of_heat_carrying_phonons_scattering": 7, "tunnelling_percent_of_conductivity": 5}, "ground_state": {"method": "r²SCAN", "program": "dft", "energy_above_hull_meV_per_atom": 1, "magnetic_order": "none"}, "notes_on_the_results": {"notes": ["The direction of the lowest principal value lies 4° from the normal to a and b.", "The conductivity would be 8% higher without four-phonon scattering, and 1% lower in the relaxation-time approximation.", "Our own correction for the longest sound waves, which phono3py's mesh samples poorly, gives 14% of the conductivity.", "The grains' walls are taken to scatter every phonon. The conductivity in grains includes 0.52 W/(m K) of tunnelling, which was calculated again with the walls' scattering added to the modes' widths. The values by axis within one grain include tunnelling.", "Tunnelling isn't calculated again for the mean values without four-phonon scattering and with one isotope of each element, but is held at 0.52 W/(m K).", "By the fitted force constants, the lowest optical mode at Γ is 114 cm⁻¹, moving the atoms mostly along c, with 97% of its kinetic energy on Hf; and the lowest mode of the waves that double the cell, at q = (0, 0, 1/2), is 67 cm⁻¹, moving the atoms mostly along b, with 80% of its kinetic energy on Hf and 18% on Zr. A mode can be low because its atoms are heavy, so these shares needn't show which atom is held most loosely.", "A separate calculation of its harmonic spectrum, by frozen waves, found no imaginary mode at its own wavevectors.", "The remaining notes are on the crystal's structure and ground state.", "At its size, the gap in r²SCAN is typically 20 to 40% too narrow, by our tests, and can be under half the real one."]}, "run_times": {"this_property": ["Drawing of randomly displaced supercells: 1 s on 4 vCPUs (Intel Xeon).", "r²SCAN single point, 92 runs: from 9 s (60 atoms, 6 k-points) to 25 s (60 atoms, 12 k-points) on 16 vCPUs, summing to 22 min.", "r²SCAN single point, 30 runs: from 21 s (36 atoms, 9 k-points) to 33 s (48 atoms, 9 k-points) on 4 vCPUs (AMD EPYC), summing to 14 min.", "r²SCAN DFPT permittivity and Born charges with their ground state (12 atoms, 100 k-points, further k-points of its own for the field's response): 45 s on 16 vCPUs (AMD EPYC).", "phono3py and FourPhonon, phonon Boltzmann transport with three-phonon scattering and randomly sampled four-phonon processes, after a fit of force constants to given forces (12 atoms, 810 three-phonon q-points): 6.8 min on 16 vCPUs (AMD EPYC).", "Together these used 8.9 vCPU-hours."]}}